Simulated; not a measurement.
{"formula": "NaHoSe2", "space_group": "R-3m", "property": "lattice thermal conductivity", "of": {"temperature_K": 300}, "method": {"name": "the phonons' Boltzmann equation with three-phonon, four-phonon and isotope scattering, and wave-like tunnelling between branches, on forces from r²SCAN+rVV10", "program": "Our DFT code, phono3py 4.13 and FourPhonon 1.3, with our own scripts for the force constants", "known_error": "In our test of r²SCAN near 300 K on 44 crystals that are bonded in three dimensions, it lay typically 13% above single crystals' measured values and 50% above polycrystals', and one in ten was off by a factor of 2."}, "notes": ["The crystal is taken as perfectly ordered, and any mixing of its elements on one kind of site, as in a solid solution, would usually lower the conductivity, and greatly if their masses differ widely.", "The conductivity is a mean over directions, for the perfect lattice as it is at 0 K, whether or not that survives to this temperature.", "The force constants were fitted to the forces in 108 randomly displaced supercells, with Born charges found by perturbation theory in our DFT code with r²SCAN.", "The strongest bonds set the cubic forces' share, which says little of a loosely held atom.", "The carriers' medians are weighted by the heat that each mode carries, and that of the free path needn't be the product of the other two. These medians follow whichever modes still carry the heat, so more scattering can raise them.", "The carriers' speed along a direction is only its part that way, and the figures that name no direction are of the mean.", "Branches are counted from the lowest at each wavevector.", "The phonons' mesh has 3,969 wavevectors, and a listed mode's share of the heat is that of all its equivalent wavevectors together. The modes nearest Γ also stand for the longer waves that the mesh misses, so their shares, and those of the lowest frequencies, depend on the mesh.", "Tunnelling between branches is in the conductivity, and is left out of the shares of the heat and of the medians.", "The 4f levels of Ho, which scatter phonons and hold heat in a real crystal, are left out.", "Wavevectors q are in the reciprocal axes of the conventional cell.", "Our tests of these vibrations against measurement had no crystal with a partly filled 4f shell in the core.", "The remaining notes are on the crystal's structure and ground state.", "Ho is calculated as trivalent, with its 4f electrons held in the core, so their moment and levels are left out. Its PAW file is pslibrary's, regenerated with an added f projector that was set by agreement with VASP.", "The gap in r²SCAN+rVV10 is usually too narrow, but the 4f levels that are left out, above all Pr's and Tb's, can really lie inside a wide gap, and make the real one narrower still."], "structure": {"cell": {"a": 4.085, "c": 20.578}, "sites": [["Na", "3a", 0, 0, 0], ["Ho", "3b", 0, 0, 0.5], ["Se", "6c", 0, 0, 0.2439]], "relaxed_in": "r²SCAN+rVV10", "starting_structure": "a calculated one from the Materials Project"}, "values": {"conductivity_W_per_m_K": 3.8, "conductivity_by_axis_W_per_m_K": {"a": 4.8, "b": 4.8, "c": 1.7}, "isotopically_pure_conductivity_W_per_m_K": 3.9, "conductivity_in_100_nm_grains_W_per_m_K": 3.0, "conductivity_by_axis_within_one_100_nm_grain_W_per_m_K": {"a": 3.9, "b": 3.9, "c": 1.2}, "frequency_below_which_heat_is_carried_in_100_nm_grains_cm-1": {"50%": 71, "90%": 146}, "percent_of_heat_by_the_lowest_three_branches_in_100_nm_grains": 80, "lattice_thermal_diffusivity_mm2_per_s": 2.4, "isochoric_heat_capacity_MJ_per_m3_K": 1.61, "heat_carriers": {"median_free_path_nm": 19, "median_speed_km_per_s": 1.7, "median_lifetime_ps": 12, "percent_of_heat_capacity_that_carries_half_the_heat": 4.6}, "heat_carriers_along_the_best_direction": {"median_speed_km_per_s": 1.4, "median_lifetime_ps": 12, "percent_of_heat_capacity_that_carries_half_the_heat": 3.0}, "heat_carriers_along_the_worst_direction": {"median_speed_km_per_s": 1.0, "median_lifetime_ps": 12, "percent_of_heat_capacity_that_carries_half_the_heat": 1.1}, "frequency_below_which_heat_is_carried_cm-1": {"50%": 66, "90%": 141}, "percent_of_heat_by_frequency_cm-1": {"0 to 20": 9, "20 to 40": 14, "40 to 60": 18, "60 to 80": 25, "80 to 100": 16, "100 to 120": 2, "120 to 140": 4, "140 to 160": 6, "over 160": 5}, "percent_of_heat_by_branch": {"1": 17, "2": 31, "3": 36, "4": 2, "5": 2, "6": 2, "7 to 12": 10}, "modes_that_carry_the_most_heat": [{"branch": 3, "at": "q = (1/21, 0, 0)", "equivalent_wavevectors": 6, "frequency_cm-1": 19, "speed_km_per_s": 4.2, "lifetime_ps": 51, "percent_of_heat": 2.5}, {"branch": 1, "at": "q = (0, 1/21, 1/3)", "equivalent_wavevectors": 6, "frequency_cm-1": 15, "speed_km_per_s": 2.2, "lifetime_ps": 110, "percent_of_heat": 1.5}, {"branch": 2, "at": "q = (1/21, 0, 1/3)", "equivalent_wavevectors": 6, "frequency_cm-1": 15, "speed_km_per_s": 2.2, "lifetime_ps": 110, "percent_of_heat": 1.5}, {"branch": 2, "at": "q = (1/21, 0, 0)", "equivalent_wavevectors": 6, "frequency_cm-1": 11, "speed_km_per_s": 2.6, "lifetime_ps": 53, "percent_of_heat": 0.9}, {"branch": 3, "at": "q = (0, 0, 1/3)", "equivalent_wavevectors": 2, "frequency_cm-1": 18, "speed_km_per_s": 3.2, "lifetime_ps": 68, "percent_of_heat": 0.9}, {"branch": 2, "at": "q = (2/21, 0, 1/3)", "equivalent_wavevectors": 6, "frequency_cm-1": 23, "speed_km_per_s": 2.1, "lifetime_ps": 96, "percent_of_heat": 0.9}, {"branch": 3, "at": "q = (1/21, 1/21, 0)", "equivalent_wavevectors": 6, "frequency_cm-1": 32, "speed_km_per_s": 4.0, "lifetime_ps": 24, "percent_of_heat": 0.9}, {"branch": 3, "at": "q = (2/21, 1/21, 0)", "equivalent_wavevectors": 12, "frequency_cm-1": 48, "speed_km_per_s": 3.8, "lifetime_ps": 14, "percent_of_heat": 0.8}], "heat_capacity_weighted_anharmonic_linewidth_percent_of_frequency": 1.6, "cubic_forces_at_classical_thermal_displacements_percent_of_harmonic": 21, "four_phonon_percent_of_heat_carrying_phonons_scattering": 12, "tunnelling_percent_of_conductivity": 3}, "ground_state": {"method": "r²SCAN+rVV10", "program": "our DFT code", "energy_above_hull_meV_per_atom": 0, "magnetic_order_without_4f_moments": "none"}, "notes_on_the_results": {"notes": ["The conductivity would be 19% higher without four-phonon scattering, and 1% higher in the relaxation-time approximation.", "Our own correction for the longest sound waves, which phono3py's mesh samples poorly, gives 4% of the conductivity.", "The grains' walls are taken to scatter every phonon. The conductivity in grains includes 0.11 W/(m K) of tunnelling, which was calculated again with the walls' scattering added to the modes' widths. The values by axis within one grain include tunnelling.", "By the fitted force constants, the lowest optical mode at Γ is 113 cm⁻¹, moving the atoms mostly perpendicular to c, with 44% of its kinetic energy on Ho, 35% on Na and 20% on Se; and the lowest mode of the waves that double the cell, at q = (0, 0, 3/2), is 36 cm⁻¹, moving the atoms mostly perpendicular to c, with 60% of its kinetic energy on Ho and 40% on Se. Under 40 cm⁻¹ the fit can be off by tens of cm⁻¹, and can hide a weak instability. A mode can be low because its atoms are heavy, so these shares needn't show which atom is held most loosely.", "A separate calculation of its harmonic spectrum, by frozen waves, found no imaginary mode at its own wavevectors."]}, "run_times": {"this_property": ["Drawing of randomly displaced supercells: 1 s on 4 vCPUs (AMD EPYC).", "Our DFT code, r²SCAN+rVV10 single point, 54 runs: from 9 s (32 atoms, 2×2×2 k-mesh) to 37 s (32 atoms, 24 k-points) on 16 vCPUs (AMD EPYC), summing to 13 min.", "Our DFT code, r²SCAN+rVV10 single point, 58 runs: from 7 s (16 atoms, 2×2×2 k-mesh) to 33 s (24 atoms, 12 k-points) on 4 vCPUs (AMD EPYC), summing to 20 min.", "Our DFT code, r²SCAN DFPT permittivity and Born charges with their ground state (4 atoms, 108 k-points, 864-point k-mesh for the field's response in a reduced basis, 1,176-point k-mesh for the sum of the electric susceptibility): 3.9 min on 4 vCPUs (AMD EPYC).", "phono3py and FourPhonon, phonon Boltzmann transport with three-phonon scattering and randomly sampled four-phonon processes, after a fit of force constants to given forces (4 atoms, 3,969 three-phonon q-points): 2.7 min on 16 vCPUs (Intel Xeon).", "Together these used 5.8 vCPU-hours."]}}